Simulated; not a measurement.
{"formula": "Sr2ScNi9", "space_group": "R-3m", "property": "orbital make-up of the electronic states", "method": {"name": "r²SCAN, with Löwdin's projections of the states", "program": "our DFT code", "known_error": "In our tests on 61 crystals, our DFT code and VASP agreed within 0.05 eV on a centre and 1 point on a share nine times in ten, but another choice of orbitals often changes a share by 10 to 60% of itself, and typically moves a centre by 0.1 eV, or by 0.3 for an early metal's d and 0.7 for a metal's p."}, "notes": ["Our DFT code projects the states on free atoms' orbitals, made orthogonal by Löwdin's method, and our own script averages over energy, so counts and shares are approximate.", "A shell's centre is the mean energy of the middle 80% of its filled states, over all its element's atoms, and its marks are the means around their 10% and 90% points. Its count includes its share of the bonds, so a formally empty shell has one too.", "Energies are from the Fermi level, and states are counted down to −12 eV, or −17 for Sc 3d. A shell may have gaps between its marks, so its centre is a mean and needn't be a level. Weight in a distant band can pull a mark far out, and the centre too.", "Densities of states are of both spins, and are converged to about 5%, except beside narrow peaks and in dips. Those at the Fermi level are averaged over about 0.1 eV, so beside a steep edge they take in its tail.", "The rest of the states lies in shells that aren't named, such as most elements' outer s, or in no orbital, as between the atoms. Most metals' empty p shells aren't projected on, so their neighbours' counts and shares take in part of that weight.", "The empty d shell of Sr is projected on for the shares, and not for the counts.", "The d shells of Sr and Sc are wide enough to take in part of the neighbours' states, so their weight in the filled states and at the Fermi level can be too high.", "The remaining notes are on the crystal's structure and ground state.", "r²SCAN can give a metal moments that are too large, or that the real one lacks, and can choose the wrong order."], "caution": "The crystal's structure or ground state is in some doubt; see the notes after the results.", "structure": {"cell": {"a": 4.908, "c": 25.012}, "sites": [["Sr", "6c", 0, 0, 0.1392], ["Sc", "3a", 0, 0, 0], ["Ni", "3b", 0, 0, 0.5], ["Ni", "6c", 0, 0, 0.3325], ["Ni", "18h", 0.1653, 0.8347, 0.4094]], "relaxed_in": "r²SCAN", "starting_structure": "a calculated one from the Alexandria database"}, "values": {"filled_shells": {"Sc 3d": {"electrons_per_atom": 1.8, "centre_eV": -2.44, "lower_mark_eV": -4.6, "upper_mark_eV": -0.6}, "Ni 3d": {"electrons_per_atom": 8.9, "centre_eV": -1.86, "lower_mark_eV": -3.4, "upper_mark_eV": -0.6}}, "states_at_the_fermi_level_per_eV_per_atom": 0.61, "mean_states_per_eV_per_atom_in_ranges_from_the_fermi_level": {"−1.5 to 0 eV": 1.96, "−0.3 to 0 eV": 0.72, "0 to 0.3 eV": 0.65, "0 to 1.5 eV": 0.64}, "shares_at_the_fermi_level_percent": {"Ni 3d": 75, "Sr 4d": 6, "Sc 3d": 4, "the rest": 14}, "states_at_the_fermi_level_per_eV_per_atom_of_its_element": {"Sr 4d": 0.23, "Sc 3d": 0.31, "Ni 3d": 0.62}}, "ground_state": {"method": "r²SCAN", "program": "our DFT code", "energy_above_hull_meV_per_atom": 107, "magnetic_order": "ferromagnetic", "kind_of_order_is_decided_in_this_method": false}, "notes_on_the_results": {"notes": ["Within 1.5 eV of the Fermi level the density of states, per eV and atom and averaged over about 0.1 eV, is highest (3.19) at −1.20 eV. It stays above half of that from −2.88 to −0.53 eV, which reaches beyond those 1.5 eV. Within 1.5 eV of the Fermi level it is lowest (0.44) at +0.75 eV.", "The remaining notes are on the crystal's structure and ground state.", "The magnetic order is undecided, since the lowest states are too close to rank with confidence."]}, "run_times": {"this_property": ["Our DFT code, r²SCAN single point with density of states, 2 runs (12 atoms, 9×9×9 k-mesh, 16×16×16 k-mesh for the density of states, spin-polarised): 2.3 to 3.2 min each on 16 vCPUs (Intel Xeon).", "Of these, the runs added for the analysis of the shells (methods run: r²SCAN) used 36 vCPU-minutes.", "Of these, the runs added for the analysis of the Fermi level (methods run: r²SCAN) used 52 vCPU-minutes.", "A calculation may also rest on runs that weren't added for it."]}}